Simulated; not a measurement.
{"formula": "CsNaTe", "space_group": "P4/nmm", "property": "point defect", "of": {"defect": "Cs vacancy"}, "method": {"name": "r²SCAN+rVV10 supercell at one k-point, searched from several starting structures in PBEsol, corrected for its size, and set against HSE06's band edges", "program": "VASP 6.6.1, with our DFT code for the band edges and the permittivity, and pydefect 0.10.1 for the correction", "known_error": "This sort of defect wasn't checked systematically, but donors' levels deeper than 0.1 eV were 0.4 eV from measured ones on average, and anion vacancies' 0.6 eV, and localised holes were up to 0.8 eV too deep; formation energies were 0.5 eV off for Schottky and Frenkel pairs, nearly all in halides, and a like calculation of neutral oxygen vacancies was 0.8 eV off."}, "notes": ["Charges from +1 to −1 were calculated, in a supercell of 48 atoms whose images lie 13.6 Å apart. There, at one mean-value k-point, away from Γ, VASP relaxed five defect structures with PBEsol, and then, with r²SCAN+rVV10, the best at each charge that the defect held. A relaxation stops, often at its first step in the second functional, once it is predicted to gain under 4 meV more in the first or 8 meV in the second, and that gain is counted. One that runs out of steps may have up to 50 meV left. The size correction (after Kumagai and Oba) uses a static permittivity of 7.3 to 7.6 by axis.", "The remaining notes are on the crystal's structure and ground state.", "The gap in r²SCAN+rVV10 is typically 20 to 30% too narrow, by our tests.", "With spin–orbit coupling a gap in r²SCAN+rVV10 is usually too narrow, so it needn't be nearer the real one than the gap without."], "caution": "Some of these results are doubtful; see the notes after them.", "values": {"host_band_gap_eV": 2.9, "stable_charges": [0, -1], "further_charges_may_be_stable": true, "transition_levels": [{"charges": "0/-1", "above_valence_band_eV": 0.55, "below_conduction_band_eV": 2.35, "kind": "hole localised at the defect"}], "formation_energy_with_fermi_level_at_valence_band_top_eV": {"0": 1.07, "-1": 1.62}, "formation_energy_with_fermi_level_in_mid_gap_eV": 0.17, "growth_for_these_energies": {"favours_the_defect": "most", "chemical_potentials_from_elements_at_0_K_eV": {"Cs": -1.93}, "in_equilibrium_with": ["solid Cs₂Te₂ from the Materials Project", "solid Na₂Te from the Materials Project"]}, "opposite_growth": {"chemical_potentials_from_elements_at_0_K_eV": {"Cs": -0.05}, "in_equilibrium_with": ["elemental Na", "solid Cs₂Te from the Materials Project"], "adds_to_formation_energy_eV": 1.89}, "unpaired_electrons": {"0": 1, "-1": 0}, "capture_of_a_carrier": {"charge_before": 0, "captures": "electron", "zero_phonon_line_eV": 2.35, "relaxation_energy_eV": 0.45, "mean_phonon_energy_meV": 15, "huang_rhys_factor": 30.4, "classical_barrier_to_nonradiative_capture_eV": 2.02, "emission_peak_if_radiative_eV": 1.9, "emission_width_at_300_K_eV": 0.36}}, "structure": {"origin_choice": 2, "cell": {"a": 5.278, "c": 8.508}, "sites": [["Cs", "2c", 0.25, 0.25, 0.3449], ["Na", "2a", 0.75, 0.25, 0], ["Te", "2c", 0.25, 0.25, 0.7998]], "relaxed_in": "r²SCAN+rVV10", "starting_structure": "a calculated one from the Materials Project"}, "ground_state": {"method": "r²SCAN+rVV10", "program": "our DFT code", "energy_above_hull_meV_per_atom": 0, "magnetic_order": "none"}, "notes_on_the_results": {"notes": ["Aligned by the mean electrostatic potential, HSE06's valence-band top lies 0.28 eV below r²SCAN+rVV10's, and its conduction-band bottom 0.02 eV above r²SCAN+rVV10's, whose gap is 2.59 eV with the supercell's settings. These values leave out spin–orbit coupling, which narrows the ground state's gap by 0.25 eV. Unless it is said below, a deep level stays put while those edges move, so its depth changes by that edge's shift.", "At the level (0/−1) the hole is localised on a pair of Te that were 4.99 Å apart. Its energy is taken from the orbital that it empties, in the distorted cell with that orbital filled, since r²SCAN would spread it out, and moves with the valence-band top from r²SCAN to HSE06. It isn't known whether the defect can turn positive, since no starting structure put a second hole into the first one's distortion.", "At a charge of −1, its 6 nearest Te (at first 3.87 to 4.64 Å away) move about 0.1 Å outwards, its 4 nearest Na (at first 3.95 Å away) move about 0.15 Å inwards, and its 4 nearest Cs (at first 4.57 Å away) move about 0.2 Å inwards. At a charge of 0 the defect has the localised hole. It is shared by two Te, which close from 4.99 to 4.56 Å and hold 57% and 29% of its orbital.", "At a charge of 0 the defect can capture an electron from the conduction-band bottom, which frees 2.35 eV. The atoms then move, by 5.2 amu^½ Å in mass-weighted distance, and give 0.45 eV to phonons, so the emission peaks at 1.90 eV. Of that relaxation, 0.18 eV is the correction for the cell's size, mostly for the ions' polarisation beyond it. The motion and its forces are only those within the cell. By the forces that set off that motion, the phonons' mean energy is 15 meV, and so the Huang–Rhys factor is 30. That makes the band 0.19 eV wide at half its height in the cold, and 0.36 eV at 300 K. The two states' parabolas cross 2.0 eV up, which is the classical barrier to capture without light. Any error in HSE06's gap passes into these energies. Stiff modes rule the phonons' mean energy, so the Huang–Rhys factor is a lower bound. In our tests in GaN, this method's emission peaks were 0.15 to 0.9 eV too low.", "With the Fermi level less than 1.28 eV below the conduction-band bottom its energy is below zero, so it would form until it had pushed the Fermi level back.", "HSE06 often makes so wide a gap too narrow, by a few tenths of an eV or, in the widest, by over 2 eV, so levels may lie further from one edge or both than is given, and one just inside the true gap may be missed. The edges' error also passes into the formation energies of charged states, and of those with a shallow or localised carrier.", "The remaining notes are on the crystal's structure and ground state.", "Learned potentials relaxed some other structures of this formula and put them higher, and DFT didn't calculate them, so one may still be lower."]}, "run_times": {"this_property": ["Our DFT code, r²SCAN single point, 2 runs (6 atoms): 7 s (36 k-points) and 8 s (150 k-points) on 4 vCPUs (AMD EPYC).", "Our DFT code, r²SCAN single point with band energies, 2 runs (6 atoms, 36 k-points): 8 s (bands at 12 k-points) and 12 s (bands at 46 k-points) on 4 vCPUs (AMD EPYC).", "Our DFT code, HSE06 single point with band energies (6 atoms, 75 k-points, bands at 2 k-points): 43 s on 16 vCPUs (Intel Xeon).", "Our DFT code, r²SCAN single point with band energies (6 atoms, 72 k-points, bands at 4 k-points): 13 s on 4 vCPUs (Intel Xeon).", "Our DFT code, r²SCAN DFPT Γ-point phonons, permittivity and Born charges with their ground state (6 atoms, 64 k-points, further k-points of its own for the field's response): 15 s on 16 vCPUs (AMD EPYC).", "pydefect, finite-size charge corrections, 10 runs: 2 to 4 s each on 4 vCPUs, summing to 28 s.", "Its runs, timed or not, include those on the perfect crystal, and any on an element, but not those behind its hull of competing phases."]}}